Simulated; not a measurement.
{"material": "amorphous Sc₀.₅Y₀.₅O₁.₀₉N₀.₂₇ on GaN", "family": "amorphous insulators on GaN and silicon carbide", "design": {"channel": "GaN", "host": "Y", "guest": "Sc", "share": 0.5, "nitrogen": 0.2}, "what": "one cell of amorphous Sc₀.₅Y₀.₅O₁.₀₉N₀.₂₇", "formula": "Sc22Y22N12O48", "method": "Quenched from the melt with the learned potential PET-MAD, which also gave the vibrations, and relaxed with its cell in r²SCAN (our DFT code). The gap with vibrations is from one snapshot, so its difference from the gap at rest is noisy. A gap is at Γ. It passes over one filled level for every 20 anions, and up to as many empty ones that are spread over fewer than ten atoms. The optical permittivity is from r²SCAN in VASP.", "check_against_measurements": {"summary": "Barriers for holes were compared with 18 photoemission values from three groups, mostly of simple oxides on GaN. A change of insulator within one group's values was 0.63 eV off, against 1.03 eV for predicting no change, but among the metal oxides alone it was hardly better than predicting no change. Barriers for electrons failed the same check (1.6 eV off, no better than no change), and oxynitrides, the interface's own dipole and the other properties are unchecked.", "properties": {"barrier for holes": {"bar": "missed, with an error in a change of 0.63 eV, where 0.5 was allowed and predicting no change gives 1.03", "least_change_taken_as_resolved": "0.65 eV"}}, "failed": {"barrier for electrons": "an error in a change of 1.63 eV, against a bar of 0.50 and 1.60 for predicting no change"}}, "known_limit": "Against 12 measured cases on GaN and SiC, ten of this method's conduction edges were within about 0.8 eV, as often high as low. MgO's was about 3 eV too low, and that of an oxide of Al and Ti 1.5 eV too high. So a change in the barrier for electrons between insulators was no better than predicting none.", "caveats": ["By our own rule, a cell is partly crystallised if its cations' strongest Bragg peak is over half a perfect crystal's. Glassy ones have 0.15 to 0.4 of it, and some lie between.", "The hybrid's gaps of these glasses can miss those of real films by about 2 eV either way. Silica's is 9.9 eV against a measured 8.9 (Afanas'ev and Stesmans, 2000), and MgO's barriers on GaN are 2.3 eV for holes and 0.1 for electrons, against a measured 1.2 and 2.8 (Supardan and colleagues, 2019)."], "quench_ps": 13.8, "partly_crystallised": false, "density_g_cm3": 4.198, "optical_permittivity_zz": 4.429, "gap_ev": {"r2scan": 2.699, "hse06": 3.482, "dielectric_dependent_pbe0": 4.036, "dielectric_dependent_pbe0_with_vibrations": 3.707}, "cations": {"Sc": {"anions_around": 5.136, "median_bond_angstrom": 2.099}, "Y": {"anions_around": 6.0, "median_bond_angstrom": 2.298}}, "largest_force_left_ev_angstrom": 0.017, "structure_from_learned_potential": {"lattice_angstrom": [[11.546, 0.0, 0.0], [0.0, 11.546, 0.0], [0.0, 0.0, 11.546]], "sites_fractional": [["O", 0.5467, 0.9379, 0.5217], ["Sc", 0.2104, 0.3345, 0.0927], ["Sc", 0.3076, 0.5024, 0.6618], ["O", 0.8471, 0.0603, 0.6057], ["Sc", 0.4511, 0.0152, 0.3982], ["Y", 0.1663, 0.0844, 0.2354], ["O", 0.8608, 0.1445, 0.3342], ["Sc", 0.3075, 0.8765, 0.0202], ["O", 0.7169, 0.4612, 0.6877], ["O", 0.2403, 0.0878, 0.863], ["Sc", 0.2729, 0.529, 0.4036], ["O", 0.4862, 0.1157, 0.7532], ["N", 0.4543, 0.9667, 0.9829], ["O", 0.6435, 0.6485, 0.8141], ["Y", 0.9123, 0.9452, 0.3212], ["Sc", 0.041, 0.5914, 0.2064], ["O", 0.1579, 0.8443, 0.9205], ["O", 0.6826, 0.4386, 0.426], ["Sc", 0.4756, 0.5681, 0.1451], ["O", 0.5819, 0.2353, 0.1055], ["O", 0.8211, 0.8106, 0.747], ["Sc", 0.5134, 0.7283, 0.9114], ["O", 0.0605, 0.2957, 0.3959], ["Y", 0.9583, 0.3166, 0.2442], ["N", 0.6019, 0.2182, 0.5525], ["O", 0.4945, 0.8827, 0.2739], ["O", 0.988, 0.0041, 0.1553], ["O", 0.5653, 0.5462, 0.9909], ["O", 0.0724, 0.0213, 0.4018], ["O", 0.8282, 0.2558, 0.1073], ["Y", 0.9728, 0.1666, 0.4976], ["Y", 0.3246, 0.7754, 0.2778], ["Y", 0.5825, 0.1442, 0.9271], ["O", 0.6505, 0.7804, 0.0237], ["O", 0.7374, 0.9124, 0.2465], ["N", 0.9575, 0.7579, 0.2469], ["O", 0.7924, 0.5548, 0.1039], ["Y", 0.5256, 0.5384, 0.4565], ["O", 0.5907, 0.7004, 0.5423], ["Sc", 0.3897, 0.9927, 0.8093], ["Y", 0.4179, 0.2655, 0.5634], ["O", 0.0523, 0.8561, 0.6865], ["O", 0.1867, 0.6295, 0.2905], ["O", 0.3439, 0.4553, 0.1176], ["O", 0.9654, 0.3113, 0.8297], ["Y", 0.457, 0.2909, 0.2436], ["Sc", 0.5664, 0.9099, 0.1079], ["O", 0.3923, 0.3924, 0.4038], ["Y", 0.4203, 0.7952, 0.6021], ["Sc", 0.1198, 0.9768, 0.8034], ["Sc", 0.7477, 0.5064, 0.2796], ["O", 0.6914, 0.0264, 0.0516], ["Y", 0.6766, 0.3865, 0.0489], ["Y", 0.2707, 0.5721, 0.9718], ["N", 0.7303, 0.6691, 0.3201], ["Sc", 0.8883, 0.4489, 0.7191], ["O", 0.5416, 0.131, 0.3092], ["O", 0.4826, 0.8338, 0.7772], ["Y", 0.6445, 0.8225, 0.395], ["Y", 0.7406, 0.6598, 0.6533], ["N", 0.9103, 0.5805, 0.578], ["N", 0.9639, 0.0345, 0.8897], ["O", 0.0896, 0.6282, 0.0132], ["N", 0.9321, 0.5038, 0.3274], ["Y", 0.0428, 0.8374, 0.0817], ["Sc", 0.8923, 0.6706, 0.4089], ["O", 0.5872, 0.4468, 0.2123], ["O", 0.2854, 0.9212, 0.688], ["Sc", 0.0165, 0.454, 0.9579], ["O", 0.0821, 0.1121, 0.6622], ["O", 0.2222, 0.9111, 0.1695], ["Sc", 0.7174, 0.3403, 0.5557], ["Sc", 0.902, 0.8977, 0.6253], ["Y", 0.164, 0.251, 0.7965], ["Sc", 0.0063, 0.4489, 0.4873], ["Sc", 0.89, 0.1484, 0.7684], ["Sc", 0.7945, 0.7464, 0.166], ["O", 0.6168, 0.3271, 0.8862], ["O", 0.328, 0.1184, 0.4673], ["N", 0.9011, 0.5583, 0.856], ["Y", 0.7835, 0.9281, 0.909], ["Sc", 0.9464, 0.1293, 0.0402], ["O", 0.0769, 0.2084, 0.1201], ["N", 0.7332, 0.0936, 0.815], ["Y", 0.2054, 0.9958, 0.5399], ["N", 0.8843, 0.776, 0.9903], ["N", 0.3845, 0.7197, 0.0609], ["O", 0.4307, 0.6223, 0.3108], ["O", 0.0623, 0.431, 0.1325], ["Sc", 0.7659, 0.6369, 0.9478], ["Y", 0.7052, 0.1275, 0.2148], ["O", 0.3215, 0.8777, 0.4402], ["O", 0.1687, 0.4884, 0.5333], ["O", 0.3726, 0.582, 0.8098], ["Y", 0.9982, 0.7239, 0.8356], ["O", 0.2817, 0.3304, 0.683], ["O", 0.3515, 0.6241, 0.5346], ["Y", 0.5536, 0.4751, 0.7988], ["Y", 0.6397, 0.0649, 0.6444], ["O", 0.2974, 0.2103, 0.1875], ["O", 0.8997, 0.3221, 0.5846], ["O", 0.4737, 0.4472, 0.6261], ["O", 0.8364, 0.8344, 0.4757], ["N", 0.1813, 0.3974, 0.9283]]}, "structure_after_r2scan": {"lattice_angstrom": [[11.583, 0.104, 0.001], [0.104, 11.498, 0.069], [0.001, 0.069, 11.529]], "sites_fractional": [["O", 0.5453, 0.9364, 0.5222], ["Sc", 0.2109, 0.3347, 0.095], ["Sc", 0.3067, 0.4967, 0.6566], ["O", 0.8501, 0.0554, 0.6071], ["Sc", 0.4494, 0.012, 0.3968], ["Y", 0.1617, 0.0881, 0.24], ["O", 0.8594, 0.1456, 0.3353], ["Sc", 0.305, 0.8819, 0.0194], ["O", 0.7177, 0.4643, 0.691], ["O", 0.2443, 0.0799, 0.8663], ["Sc", 0.2742, 0.5274, 0.3995], ["O", 0.4866, 0.1178, 0.7457], ["N", 0.4598, 0.9586, 0.9786], ["O", 0.6451, 0.6551, 0.8169], ["Y", 0.9098, 0.9443, 0.3234], ["Sc", 0.0423, 0.5936, 0.2045], ["O", 0.1579, 0.8422, 0.9238], ["O", 0.6883, 0.441, 0.4285], ["Sc", 0.471, 0.5688, 0.1461], ["O", 0.5796, 0.2385, 0.1034], ["O", 0.8196, 0.8153, 0.7464], ["Sc", 0.5168, 0.74, 0.9203], ["O", 0.0606, 0.289, 0.3927], ["Y", 0.957, 0.318, 0.2428], ["N", 0.6089, 0.215, 0.5466], ["O", 0.4924, 0.8787, 0.2735], ["O", 0.9817, 0.0103, 0.1577], ["O", 0.5584, 0.5521, 0.9903], ["O", 0.0692, 0.0162, 0.4065], ["O", 0.8267, 0.2602, 0.1077], ["Y", 0.9692, 0.1638, 0.4965], ["Y", 0.3215, 0.7766, 0.2769], ["Y", 0.5834, 0.15, 0.9219], ["O", 0.6527, 0.7831, 0.0314], ["O", 0.735, 0.9154, 0.2469], ["N", 0.9578, 0.7604, 0.2459], ["O", 0.7894, 0.5549, 0.1038], ["Y", 0.525, 0.5344, 0.4556], ["O", 0.5892, 0.696, 0.5424], ["Sc", 0.3949, 0.9908, 0.8051], ["Y", 0.4243, 0.2585, 0.571], ["O", 0.055, 0.8503, 0.6918], ["O", 0.1868, 0.6301, 0.286], ["O", 0.3436, 0.4529, 0.12], ["O", 0.9673, 0.3089, 0.8325], ["Y", 0.4554, 0.2897, 0.2449], ["Sc", 0.5691, 0.917, 0.1129], ["O", 0.3942, 0.3902, 0.4051], ["Y", 0.419, 0.7909, 0.6021], ["Sc", 0.1221, 0.9734, 0.8035], ["Sc", 0.7482, 0.5074, 0.2789], ["O", 0.6917, 0.0316, 0.0498], ["Y", 0.6721, 0.3902, 0.0486], ["Y", 0.2719, 0.5719, 0.9681], ["N", 0.7321, 0.6702, 0.3192], ["Sc", 0.8886, 0.4484, 0.7205], ["O", 0.54, 0.123, 0.3012], ["O", 0.4832, 0.8325, 0.7745], ["Y", 0.6433, 0.8209, 0.3951], ["Y", 0.7415, 0.6623, 0.6545], ["N", 0.9114, 0.5773, 0.5768], ["N", 0.9656, 0.0325, 0.8923], ["O", 0.0896, 0.6242, 0.0047], ["N", 0.9339, 0.5036, 0.3271], ["Y", 0.0397, 0.8468, 0.0806], ["Sc", 0.8922, 0.6684, 0.4103], ["O", 0.5865, 0.4476, 0.215], ["O", 0.2849, 0.9205, 0.6889], ["Sc", 0.0181, 0.4548, 0.9587], ["O", 0.0818, 0.1108, 0.6664], ["O", 0.2206, 0.9176, 0.1689], ["Sc", 0.7176, 0.3413, 0.5599], ["Sc", 0.9067, 0.8923, 0.6241], ["Y", 0.167, 0.2474, 0.8003], ["Sc", 0.0078, 0.4446, 0.4876], ["Sc", 0.8946, 0.1484, 0.7656], ["Sc", 0.7934, 0.7494, 0.1647], ["O", 0.6094, 0.3336, 0.8858], ["O", 0.3306, 0.1188, 0.4695], ["N", 0.9, 0.5598, 0.8549], ["Y", 0.7849, 0.9319, 0.9085], ["Sc", 0.9453, 0.1347, 0.0377], ["O", 0.0769, 0.2095, 0.1162], ["N", 0.7355, 0.0997, 0.8128], ["Y", 0.2076, 0.9985, 0.5404], ["N", 0.8848, 0.7772, 0.992], ["N", 0.3788, 0.721, 0.0618], ["O", 0.4282, 0.6219, 0.3107], ["O", 0.0631, 0.4316, 0.1329], ["Sc", 0.7676, 0.6394, 0.9479], ["Y", 0.7057, 0.1302, 0.2134], ["O", 0.3208, 0.8782, 0.4401], ["O", 0.1693, 0.485, 0.5285], ["O", 0.3642, 0.5786, 0.8016], ["Y", 0.0019, 0.7226, 0.8403], ["O", 0.282, 0.3247, 0.6844], ["O", 0.3505, 0.621, 0.5313], ["Y", 0.5514, 0.4851, 0.7973], ["Y", 0.645, 0.0616, 0.6409], ["O", 0.2953, 0.2095, 0.1939], ["O", 0.8994, 0.3186, 0.5876], ["O", 0.4756, 0.4424, 0.6256], ["O", 0.8333, 0.8312, 0.477], ["N", 0.1829, 0.3956, 0.9294]]}, "run_times": ["r²SCAN and HSE06 on the channel's crystal in our DFT code (4 atoms): 11 s on 16 vCPUs (Intel Xeon).", "melt, quench and vibrations of the glass with PET-MAD, 6 runs (104 atoms): 1,481 to 5,841 s each on 4 vCPUs (AMD EPYC).", "r²SCAN relaxation of the glass in our DFT code, 6 runs (104 atoms): 100 to 477 s each on 16 vCPUs (AMD EPYC).", "levels of the glass in our DFT code, once with HSE06 and twice with dielectric-dependent PBE0, 6 runs (104 atoms): 223 to 449 s each on 16 vCPUs (AMD EPYC, Intel Xeon).", "melt and quench of the insulator on the channel with PET-MAD, 10 runs (285 atoms): 625 to 1,804 s each on 16 vCPUs (AMD EPYC, Intel Xeon).", "r²SCAN relaxation of the stack in our DFT code, 10 runs (375 atoms): 443 to 846 s each on 16 vCPUs (Intel Xeon)."]}